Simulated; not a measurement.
{"formula": "C30H34Co2N4O8", "space_group": "P-1", "property": "effective masses", "method": {"name": "r²SCAN+rVV10 without spin–orbit coupling or phonons, as the bare bands' conductivity masses, averaged over each edge's carriers at 300 K", "program": "The DFT code and BoltzTraP2 26.3.1"}, "notes": ["A carrier's mass is the harmonic mean over directions.", "The distance to the next band is the least at one k-point, among the states within 0.1 eV of the edge.", "A density-of-states mass is that of one band with both spins which would hold as many carriers.", "The moments are held in their order, which a real crystal may have lost at 300 K. Another order, even of nearly the same energy, can halve or double a heavy mass.", "Values are capped at 50 mₑ. A heavier mass is only rough, and the interpolation's noise can make it far too light.", "Coordinates of k are in the reciprocal axes of the conventional cell.", "The remaining notes are on the crystal's structure and ground state.", "Without a U, the gap in r²SCAN+rVV10 of a compound with moments on an open d shell can be several times too narrow.", "r²SCAN+rVV10 can choose the wrong magnetic order, or give one to a crystal that really has none."], "caution": "Some of these results are doubtful; see the notes after them.", "values": {"electron_mass_mₑ": "over 50", "electron_masses_by_direction_mₑ": {"along [10−1]": "over 50", "at 6° from b": "over 50", "at 18° from [101]": "over 50"}, "electron_mass_within_layers_mₑ": "over 50", "electron_density_of_states_mass_mₑ": 13, "effective_density_of_conduction_states_at_300_K_per_cm3": 1.1e+21, "conduction_bottom_at": "Γ", "distance_to_the_next_conduction_band_of_its_spin_eV": 0.04, "distance_to_the_conduction_bottom_of_the_other_spin_eV": 0.9, "hole_mass_mₑ": "over 50", "hole_masses_by_direction_mₑ": {"along b": "over 50", "at 10° from [10−1]": "over 50", "at 10° from [101]": "over 50"}, "hole_mass_within_layers_mₑ": "over 50", "hole_density_of_states_mass_mₑ": 12, "effective_density_of_valence_states_at_300_K_per_cm3": 1e+21, "valence_top_at": "zone-boundary point k = (0, 0, 0.5)", "distance_to_the_next_valence_band_of_its_spin_eV": 0.08, "distance_to_the_valence_top_of_the_other_spin_eV": 0.27}, "structure": {"cell": {"a": 8.343, "b": 8.37, "c": 10.159, "alpha": 85, "beta": 79, "gamma": 82.57}, "sites": [["N", "2i", 0.2024, 0.3648, 0.1154], ["N", "2i", 0.2374, 0.6351, 0.7624], ["H", "2i", 0.0346, 0.845, 0.4899], ["H", "2i", 0.0557, 0.3175, 0.5501], ["H", "2i", 0.0575, 0.5299, 0.6999], ["H", "2i", 0.0951, 0.1724, 0.9616], ["H", "2i", 0.0864, -0.0279, 0.6766], ["H", "2i", 0.1161, 0.6913, 0.2183], ["H", "2i", 0.1479, 0.134, 0.7463], ["H", "2i", 0.1969, 0.8787, 0.0135], ["H", "2i", 0.2033, 0.8557, 0.2554], ["H", "2i", 0.2306, 0.4369, 0.1805], ["H", "2i", 0.2847, 0.0316, 0.4608], ["H", "2i", 0.2779, 0.3537, 0.9072], ["H", "2i", 0.382, -0.0136, 0.6], ["H", "2i", 0.4055, 0.7486, 0.8334], ["H", "2i", 0.3625, 0.1119, 0.2158], ["H", "2i", 0.4214, 0.4079, -0.0052], ["H", "2i", 0.4796, 0.1612, 0.7871], ["Co", "2i", 0.4301, 0.5371, 0.6257], ["C", "2i", -0.0019, 0.7925, 0.4068], ["C", "2i", 0.002, 0.228, 0.0388], ["C", "2i", 0.0455, 0.3291, 0.1268], ["C", "2i", 0.0817, 0.6069, 0.7729], ["C", "2i", 0.1297, 0.0911, 0.6521], ["C", "2i", 0.1602, 0.8009, 0.9475], ["C", "2i", 0.1487, 0.7471, 0.3016], ["C", "2i", 0.2776, 0.7297, 0.8479], ["C", "2i", 0.2945, 0.0753, 0.5571], ["C", "2i", 0.284, 0.6385, 0.3547], ["C", "2i", 0.3278, 0.326, 0], ["C", "2i", 0.3691, 0.2328, 0.5308], ["C", "2i", 0.4109, 0.1544, 0.0014], ["C", "2i", 0.4213, 0.062, 0.121], ["C", "2i", 0.4895, 0.0902, 0.8804], ["O", "2i", 0.2861, 0.6339, 0.4781], ["O", "2i", 0.3423, 0.3271, 0.6256], ["O", "2i", 0.392, 0.5598, 0.2703], ["O", "2i", 0.456, 0.2618, 0.4174]], "relaxed_in": "r²SCAN+rVV10", "starting_structure": "a measured one from the Crystallography Open Database"}, "ground_state": {"method": "r²SCAN+rVV10", "program": "dft", "energy_above_hull_meV_per_atom": 143, "magnetic_order": "ferromagnetic", "kind_of_order_is_decided_in_this_method": false}, "notes_on_the_results": {"notes": ["Electrons, whose edge lies at Γ: 77 mₑ along [10−1], 690 at 6° from b and 2100 at 18° from [101], with a harmonic mean of 200. Within the layers the mass runs from 100 mₑ at 16° from [1−1−1] to 1200 at 12° from [111], with a harmonic mean of 190. Their density-of-states mass, that of one band with both spins which would hold as many carriers as all their valleys do, is 12.7 mₑ. At the edge's own wavevector, the next band of its spin lies 0.08 eV higher. Among the states within 0.1 eV of the edge, that vertical distance falls to about 0.04 eV. The other spin's edge lies about 0.90 eV higher.", "The valence band comes within 0.02 eV of its top at Γ too.", "Holes, whose edge lies at the zone-boundary point k = (0, 0, 0.5): 210 mₑ along b, 390 at 10° from [10−1] and 1500 at 10° from [101], with a harmonic mean of 380. Within the layers the mass runs from 300 mₑ at 9° from [1−1−1] to 650 at 13° from a, with a harmonic mean of 410. Their band comes within 0.02 eV of that edge at Γ, where the gap counts as direct. Their density-of-states mass, that of one band with both spins which would hold as many carriers as all their valleys do, is 11.8 mₑ. At the edge's own wavevector, the next band of its spin lies 0.11 eV lower. Among the states within 0.1 eV of the edge, that vertical distance falls to about 0.08 eV. The other spin's edge lies about 0.27 eV lower.", "HSE06 puts the conduction bottom at zone-boundary point k = (0, 0, 0.5), so the electrons' masses may differ from these.", "HSE06 puts the valence top at zone-boundary point k = (0, 0.5, 0), so the holes' masses may differ from these.", "The gap of these bands, 1.59 eV, is well under HSE06's, 3.72, but HSE06 can overstate the gaps of such compounds, so either may be the nearer.", "The remaining notes are on the crystal's structure and ground state.", "The magnetic order is undecided, since the lowest states are too close to rank with confidence."], "on_the_method": {"known_error": "We have no test on magnets or on bands as narrow as its electrons' and holes', whose masses depend strongly on the functional, and whose real carriers often hop as small polarons."}}, "run_times": {"this_property": ["r²SCAN+rVV10 single point with band energies, 4 runs (78 atoms, 72 k-points, spin-polarised): from 95 s (bands at 47 k-points) to 3.5 min (bands at 320 k-points) on 16 vCPUs (AMD EPYC), summing to 10 min.", "BoltzTraP2, band interpolation and Boltzmann transport (78 atoms, 7 bands, 49 irreducible k-points): 2 s on 4 vCPUs (AMD EPYC).", "Together these used 2.7 vCPU-hours."]}}